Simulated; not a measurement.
{"fragment": "CH2CH2OH", "formula": "C2H5O", "covered_by": "acac*, 3 in the cell, or 1.9 a nm²", "abbreviations": {"acac": "acetylacetonate, C5H7O2"}, "face": "Rh(111)", "about": "Part of a network of reactions for the thermal atomic layer deposition of Rh on itself. The slab was cut from the crystal at rev-vdW-DF2's lattice (a = 3.811 Å), and is 6.6 Å thick, with its lowest 50% of atoms held. In rev-vdW-DF2's tests of this slab with Cl, CO and an adatom, a finer k-mesh than the energies' moved an energy of adsorption by up to 0.01 eV (0.6%), a wider cell (where the site was the same) by 0.04 eV (2.1%), and more held layers by 0.06 eV (3.0%), where the percentages are of those energies' mean size. The clean slab has no moment in rev-vdW-DF2, but r²SCAN+rVV10 has a magnetic state that is 3 meV an atom lower, which isn't used.", "method": "Plane-wave PAW DFT in our DFT code. rev-vdW-DF2 made the structures and vibrations, from starts that learned potentials proposed, and r²SCAN+rVV10, optB88-vdW and RPBE are single points on those structures. optB88-vdW is close kin to rev-vdW-DF2, so their agreement shows little. RPBE has no dispersion, so it binds large fragments too weakly, to the slab and to each other. A star marks what is adsorbed. Energies are electronic, with no zero-point energy unless they say so. PET-MAD ran with D3 dispersion. The slab is Rh100, with its lowest 50 atoms held, in a cell of 1.57 nm² by 25 Å, with a dipole correction. Its k-mesh is 2×2 shifted for structures and 3×3 for energies, which are extrapolated from a Gaussian smearing of 0.2 eV. Each energy had a search for lower electronic states. rev-vdW-DF2's also tested for a magnet, and the other methods have spin only where it found one. In a bond or a structure the slab's atoms are marked (s) and the layer's (l), and z is from the slab's highest atom under the layer alone. Atoms count as bonded within 1.22 times the sum of their covalent radii plus 0.1 Å, and hollows of different stacking aren't told apart. Wavenumbers are with the slab held still, so by the reduced mass the stretch of a bond to one of its atoms is too low, by up to about half where that atom is much the lighter. The layer is held still too, so the stretch of a heavy atom's bond to one of its light atoms can be several times too low. The layer's copies are spectators, and whatever the equation names is added to them. Every structure has that same count, which stay whole on the slab but are arranged anew, and its energy is taken against the layer alone, as its own search arranged it, which needn't be the lowest way. What is added can squeeze the spectators into the rest of a small cell, which can cost more than on a wide face at this coverage. Only a metal atom that is added, bare or in a complex, may bond to spectators, and not if one of its ligands is their like. Any other bond to one counts as another species, and so as another step. Whether such a layer would form, or last at a process's temperature, isn't tested here.", "the_layer_alone_in_rev-vdW-DF2": {"copies_by_their_bonds": {"C to 1 Rh (×3); O to 1 Rh; O to 2 Rh": 3}}, "known_errors": ["Against 9 binding energies of H, O and small molecules on Ru, Rh and Ir, derived from measurements, the mean absolute error was 0.33 eV (29% of the mean size) in rev-vdW-DF2, 0.49 (43%) in r²SCAN+rVV10, 0.33 (29%) in optB88-vdW and 0.29 (25%) in RPBE. In rev-vdW-DF2, all of them were too strong. RPBE's error is mostly that of NH₃ and two alkanes, which it binds too weakly or not at all. In rev-vdW-DF2, 7 differences between them of over 0.2 eV (0.61 on average) were 25% off, and 100% had the right sign. So rev-vdW-DF2 missed our pass mark (0.2 eV and 25%, with differences under 50% off and 85% right in sign). Trends between faces are barely tested. No measured case had a halogen, a precursor or a large ligand, or was on Mo or a compound.", "That check is of clean faces. Among spectators only two values were checked, water's binding among O on Ru and CO's barrier to burning among O on Rh (with 0.44 of a layer, against the measured 0.5), and the mean absolute error was 0.18 eV (20% of the mean size) in rev-vdW-DF2, 0.33 (37%) in r²SCAN+rVV10, 0.18 (21%) in optB88-vdW and 0.27 (30%) in RPBE. These are too few for a pass.", "A lower arrangement may exist. A fragment that is no step's reactant has seldom had such a start.", "Of 161 random states and tops on covered faces, a search twice as long from another seed found one lower by over 0.1 eV for 29 (18%), by 1.12 eV at most, and only a higher one for 25. It found one for 1 of the 2 that had none.", "In 14 random cases with no spin in the narrower cells, VASP's r²SCAN+rVV10 gave the saddles' heights over their two ends within 0.008 eV of this program's on average (1.0% of their mean size), and 0.04 eV at worst."], "search": "The learned potential PET-MAD relaxed 73 starts, and then 48 changes to the lowest. Some were set aside, as a spectator broke up (8 starts); it bonded to a spectator (5 starts); it broke up (4 starts). Another learned potential relaxed the lowest again. DFT relaxed 4 of the proposed structures.", "reaction": "2 CH4(g) + H2O(g) → CH2CH2OH* + 2.5 H2(g)", "its_energy_eV": {"covered": {"rev-vdW-DF2": 1.15, "r²SCAN+rVV10": 1.17, "optB88-vdW": 1.07, "RPBE": 2.77, "range": "1.70 eV, 110% of their mean size (0.10 eV without RPBE)", "signs": "agree"}, "clean": {"rev-vdW-DF2": 1.39, "r²SCAN+rVV10": 1.38, "optB88-vdW": 1.34, "RPBE": 2.63}}, "rise_from_the_clean_face_eV": {"rev-vdW-DF2": -0.24, "r²SCAN+rVV10": -0.22, "optB88-vdW": -0.28, "RPBE": 0.14, "range": "0.42 eV, 191% of their mean size (0.06 eV without RPBE)", "signs": "differ, but only by RPBE's"}, "in_rev-vdW-DF2": {"bonded": "C to 1 Rh; O to 1 Rh", "bonded_on_the_clean_face": "C to 1 Rh; O to 1 Rh", "bonds_to_the_slab_Å": {"C1–Rh(s)": [2.09], "O7–Rh(s)": [2.19]}, "own_bonds_Å": {"C1–H2": 1.1, "C1–H3": 1.1, "C1–C4": 1.51, "C4–H5": 1.11, "C4–H6": 1.11, "C4–O7": 1.45, "O7–H8": 1.01}, "bader_charge_e": -0.07, "bader_charges_e": {"C1": -0.12, "H2": 0.01, "H3": 0.02, "C4": 0.45, "H5": 0.01, "H6": 0.0, "O7": -1.04, "H8": 0.61}, "work_function_eV": {"the_layer_alone": 4.37, "with_it": 4.21}, "wavenumbers_cm-1": "124 134 197 244 319 409 487 664 855 885 969 1005 1060 1107 1207 1303 1380 1410 1440 2835 2875 2886 2922 2971", "to_the_nearest_spectators_Å": ["H8–O(l) 1.63", "H2–H(l) 2.56", "O7–O(l) 3.19"], "structure_Å": "C1 0.00 0.00 2.00; H2 0.19 -1.04 2.30; H3 -0.99 0.29 2.37; C4 1.08 0.90 2.55; H5 1.04 0.96 3.65; H6 2.09 0.55 2.26; O7 0.99 2.27 2.06; H8 0.01 2.53 2.15; Rh(s) -0.14 0.10 -0.09; Rh(s) 1.21 2.46 -0.11; O(l) -1.59 2.71 1.94; H(l) 2.32 -2.32 2.92; O(l) 2.88 4.83 1.92"}, "notes": ["Some of the clean face's values are from a cell of another width."], "run_times": ["a search for a fragment's layers with the learned potential PET-MAD (226 atoms): 5,466 s on 16 vCPUs (AMD EPYC).", "anneals by molecular dynamics, and relaxations with a learned potential, and not DFT (142 atoms): 129 s on one shared H100.", "relaxations with a learned potential, and not DFT, 2 runs (142 to 150 atoms): 2 to 3 s each on one shared H100.", "rev-vdW-DF2 relaxation of a slab in our DFT code, 8 runs (142 to 150 atoms): 173 to 416 s each on 16 vCPUs (AMD EPYC).", "a run of our DFT code that needed more memory (142 atoms): 953 s on 16 vCPUs (AMD EPYC).", "rev-vdW-DF2 single point on a slab in our DFT code, with a search for lower electronic states (142 atoms): 484 s on 32 vCPUs (AMD EPYC).", "a search for a fragment's poses with the learned potential PET-MAD (108 atoms): 574 s on 16 vCPUs (Intel Xeon).", "a search for a fragment's poses among spectators with the learned potential PET-MAD (150 atoms): 784 s on 16 vCPUs (AMD EPYC).", "rev-vdW-DF2 single point on a slab in our DFT code, with a search for lower electronic states, 3 runs (142 to 150 atoms): 87 to 2,843 s each on 16 vCPUs (AMD EPYC, Intel Xeon).", "r²SCAN+rVV10 single point on a slab in our DFT code, with a search for lower electronic states, 2 runs (142 to 150 atoms): 477 to 516 s each on 16 vCPUs (AMD EPYC).", "optB88-vdW single point on a slab in our DFT code, with a search for lower electronic states, 2 runs (142 to 150 atoms): 153 to 269 s each on 16 vCPUs (AMD EPYC, Intel Xeon).", "RPBE single point on a slab in our DFT code, with a search for lower electronic states, 2 runs (142 to 150 atoms): 140 to 143 s each on 16 vCPUs (AMD EPYC, Intel Xeon).", "rev-vdW-DF2 force constants of an adsorbate by finite differences in our DFT code, 2 runs (150 atoms): 809 to 2,983 s each on 16 vCPUs (AMD EPYC, Intel Xeon)."]}